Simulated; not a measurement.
{"formula": "FeBr2·4H2O", "space_group": "P2_1/c", "property": "band gap", "method": {"name": "HSE06, without phonons or spin–orbit coupling", "program": "dft", "known_error": "In our tests on 44 magnetic insulators of 3d metals, HSE06 missed the measured gap, mostly an edge of absorption, by 0.7 eV on average, and was usually too wide."}, "notes": ["The least direct gap is taken within one spin.", "Excitations within a partly filled d shell can absorb light far below this gap.", "Coordinates of k are in the reciprocal axes of the conventional cell.", "The remaining notes are on the crystal's structure and ground state.", "r²SCAN+U+rVV10 can choose the wrong magnetic order, or give one to a crystal that really has none."], "caution": "The crystal's structure or ground state is in some doubt; see the notes after the results.", "values": {"band_gap_eV": 4.15, "gap_type": "between opposite spins", "valence_top_at": "zone-boundary point k = (0.5, 0, 0)", "conduction_bottom_at": "Γ", "least_direct_gap_eV": 4.19, "least_direct_gap_at": "Γ", "sizes_of_the_largest_moments_within_atomic_spheres_μB": {"Fe": 3.47}}, "structure": {"cell": {"a": 6.114, "b": 6.973, "c": 8.609, "beta": 110.57}, "sites": [["Fe", "2a", 0, 0, 0], ["O", "4e", 0.0006, 0.0002, 0.246], ["O", "4e", 0.2351, 0.2263, 0.0582], ["H", "4e", 0.1076, 0.5681, 0.213], ["H", "4e", 0.1099, 0.5671, 0.8409], ["H", "4e", 0.3406, 0.2341, 0.9954], ["H", "4e", 0.3402, 0.2343, 0.1738], ["Br", "4e", 0.3405, 0.7373, 0.0848]], "relaxed_in": "r²SCAN+U+rVV10 (U = 2.5 eV on Fe)", "starting_structure": "a calculated one from the Materials Project"}, "ground_state": {"method": "r²SCAN+U+rVV10", "program": "dft", "energy_above_hull_meV_per_atom": 0, "band_gap_eV": 3.59, "magnetic_order": "ferromagnetic", "kind_of_order_is_decided_in_this_method": false}, "notes_on_the_results": {"notes": ["The valence top is in the minority spin, and the conduction bottom in the other.", "The remaining notes are on the crystal's structure and ground state.", "The magnetic order is undecided, since the lowest states are too close to rank with confidence.", "The gap depends on the order: in r²SCAN+U+rVV10 and on the same k-points, another state, with opposed spins and no net moment, has a gap that is 0.06 eV wider."]}, "run_times": {"this_property": ["HSE06 single point with band energies (30 atoms, 20 k-points, bands at 7 k-points, spin-polarised): 30 s on 16 vCPUs (AMD EPYC)."]}}